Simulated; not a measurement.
{"formula": "MoTe2", "space_group": "P6_3/mmc", "property": "a dopant's or impurity's charge states, levels and formation energy", "of": {"defect": "Ge on Mo's site"}, "series": ["Guests on Mo's site in MoTe2 (P6_3/mmc)", "Ge on Mo's site in different crystals"], "results": {"r²SCAN+rVV10": {"method": {"name": "r²SCAN+rVV10 supercell at one k-point, searched from several starting structures in PBEsol, corrected for its size, and set against HSE06's band edges, with the energies of the states that are stable or nearly so from a larger supercell of 114 atoms at four k-points", "program": "VASP 6.6.1 for the supercells and the alignment of the band edges, and our DFT code for the host's permittivities, gap in HSE06 and competing phases, with our own scripts for the search, the relaxations and the size correction", "known_error": "As it's run here, against 16 measured levels of s and p elements on a site (12 in Si or Ge), this method was 0.09 eV off on average, or 7% of the gap (34% at worst), where guessing mid-gap is 31% off. That passed our mark. It gave no value for 2 more. The tests of the method as it's run here weren't blind: the calculation, and our rules for which values count, were refined after results on those cases had been seen, though nothing was fitted to them. Formation energies were checked only for 8 interstitial 3d metals in Si, and were 0.43 eV (16%) from measured ones on average, and mostly too low.", "formation_energies": "They are VASP's, all lowered by 0.01 eV, which is our DFT code's difference from it on single points at a charge of −1, each with its own elements. That is because VASP's PAW files here are lighter."}, "values": {"host_band_gap_in_HSE06_eV": 1.19, "stable_charges": null, "transition_levels": [{"charges": "+1/0", "above_valence_band_eV": null, "below_conduction_band_eV": null}, {"charges": "0/-1", "above_valence_band_eV": null, "below_conduction_band_eV": null}, {"charges": "-1/-2", "above_valence_band_eV": 0.86, "below_conduction_band_eV": 0.33}], "formation_energy_with_fermi_level_at_valence_band_top_eV": {"+1": 2.17, "0": null, "-1": 2.99, "-2": 3.85}, "formation_energy_with_fermi_level_in_mid_gap_eV": null, "growth_for_these_energies": {"favours_the_defect": "most", "chemical_potentials_from_elements_at_0_K_eV": {"Mo": -0.92}, "in_equilibrium_with": ["elemental Te", "solid GeTe from Alexandria"]}, "unpaired_electrons": {"+1": null, "0": 2, "-1": 1, "-2": 0}}, "bader_charges": {"method": "Bader's partition of r²SCAN+rVV10's density in our DFT code, on VASP's structures and spins, in units of e. They are usually much smaller than formal charges.", "by_the_cell's_charge": {"+2": {"guest": 0.18, "atom_that_it_replaces": 0.68, "nearest_neighbours": [{"element": "Mo", "count": 2, "mean_charge": 0.71, "in_the_perfect_crystal": 0.68}, {"element": "Te", "count": 4, "mean_charge": -0.23, "in_the_perfect_crystal": -0.34}]}, "+1": {"guest": 0.18, "atom_that_it_replaces": 0.68, "nearest_neighbours": [{"element": "Mo", "count": 2, "mean_charge": 0.69, "in_the_perfect_crystal": 0.68}, {"element": "Te", "count": 4, "mean_charge": -0.26, "in_the_perfect_crystal": -0.34}]}, "0": {"guest": 0.22, "atom_that_it_replaces": 0.68, "nearest_neighbours": [{"element": "Mo", "count": 2, "mean_charge": 0.69, "in_the_perfect_crystal": 0.68}, {"element": "Te", "count": 5, "mean_charge": -0.28, "in_the_perfect_crystal": -0.34}]}, "−1": {"guest": 0.25, "atom_that_it_replaces": 0.68, "nearest_neighbours": [{"element": "Mo", "count": 2, "mean_charge": 0.67, "in_the_perfect_crystal": 0.68}, {"element": "Te", "count": 5, "mean_charge": -0.32, "in_the_perfect_crystal": -0.34}]}, "−2": {"guest": 0.25, "atom_that_it_replaces": 0.68, "nearest_neighbours": [{"element": "Mo", "count": 2, "mean_charge": 0.65, "in_the_perfect_crystal": 0.68}, {"element": "Te", "count": 5, "mean_charge": -0.35, "in_the_perfect_crystal": -0.34}]}}}, "second_code": {"method": "Our DFT code repeated the stable states in r²SCAN+rVV10 as single points on VASP's structures and spins, with its own PAW files and its own energies of the elements. It then searched each for a lower electronic state, with the spin free and the atoms held. The structures, the band edges, any change in a larger supercell and any hydrogen-like estimate are taken from the first calculation, so those aren't checked.", "levels_above_valence_band": {"(−1/−2)": {"VASP_eV": 0.86, "dft_eV": 0.87, "difference_as_percent_of_the_gap": 1.2}}, "search_by_charge": {"+2": "It found no state more than 0.05 eV lower.", "+1": "It found no state more than 0.05 eV lower.", "0": "It found no state more than 0.05 eV lower.", "−1": "It found no state more than 0.05 eV lower.", "−2": "It found no state more than 0.05 eV lower."}}, "g0w0": {"method": "Our DFT code ran G₀W₀ from r²SCAN, without spin–orbit coupling, on the host's own cell, with a k-mesh of 5×5×2, and on the defect's closed shells, with the supercell's 54 sites and one k-point. A closed shell's quasiparticle gives the level with the atoms held, and our own code corrects that for the cell's size, taking its charge as a point. It also adds the change that treating the layers as dielectric slabs makes to r²SCAN+rVV10's level in that cell. VASP's energy of the relaxation that follows is added where an electron leaves, and subtracted where one arrives. A level that takes several electrons at once is the mean of its steps. These levels weren't converged in the cell's size or checked against measurements, and a d or f level can depend strongly on the functional from which G₀W₀ starts.", "host's_gap_eV": 1.09, "levels": {"(−1/−2)": {"r²SCAN+rVV10's_level_as_percent_of_HSE06's_gap": 72, "G₀W₀'s_level_above_its_valence_band_eV": 0.75, "as_percent_of_its_gap": 69, "steps": [{"from_charge": -2, "to_charge": -1, "G₀W₀'s_level_with_the_atoms_held_eV": 0.82, "r²SCAN+rVV10's_relaxation_energy_eV": 0.06}]}}}}, "HSE06": {"method": {"name": "HSE06 supercell at one k-point, with the atoms relaxed from where r²SCAN+rVV10 left them after a search in PBEsol, and also from where the other hybrid did, and corrected for its size, with r²SCAN+rVV10's changes of energy in a larger supercell of 114 atoms at four k-points", "program": "Our DFT code, after the semilocal runs in VASP 6.6.1, with our own scripts for the search, the relaxations and the size correction", "known_error": "As it's run here, against 18 measured levels of s and p elements on a site (13 in Si or Ge), this method was 0.08 eV off on average, or 9% of the gap (36% at worst), and mostly too high, where guessing mid-gap is 32% off. That passed our mark. The tests of the method as it's run here weren't blind: the calculation, and our rules for which values count, were refined after results on those cases had been seen, though nothing was fitted to them."}, "values": {"host_band_gap_eV": 1.21, "stable_charges": null, "transition_levels": [{"charges": "+2/+1", "above_valence_band_eV": null, "below_conduction_band_eV": null}, {"charges": "+1/0", "above_valence_band_eV": null, "below_conduction_band_eV": null}, {"charges": "0/-1", "above_valence_band_eV": null, "below_conduction_band_eV": null}, {"charges": "-1/-2", "above_valence_band_eV": 0.82, "below_conduction_band_eV": 0.39}]}}, "DD-RSH-CAM": {"method": {"name": "DD-RSH-CAM supercell at one k-point, with the atoms relaxed from where r²SCAN+rVV10 left them after a search in PBEsol, and also from where the other hybrid did, and corrected for its size, with r²SCAN+rVV10's changes of energy in a larger supercell of 114 atoms at four k-points", "program": "Our DFT code, after the semilocal runs in VASP 6.6.1, with our own scripts for the search, the relaxations and the size correction", "known_error": "As it's run here, against 16 measured levels of s and p elements on a site (13 in Si or Ge), this method was 0.10 eV off on average, or 10% of the gap (42% at worst), and mostly too high, where guessing mid-gap is 31% off. That passed our mark. It gave no value for 2 more. The tests of the method as it's run here weren't blind: the calculation, and our rules for which values count, were refined after results on those cases had been seen, though nothing was fitted to them."}, "values": {"host_band_gap_eV": 1.14, "stable_charges": null, "transition_levels": [{"charges": "+2/+1", "above_valence_band_eV": null, "below_conduction_band_eV": null}, {"charges": "+1/0", "above_valence_band_eV": null, "below_conduction_band_eV": null}, {"charges": "0/-1", "above_valence_band_eV": null, "below_conduction_band_eV": null}, {"charges": "-1/-2", "above_valence_band_eV": 0.81, "below_conduction_band_eV": 0.33}]}}}, "explaining_quantities": {"about": "These are for the first supercell, and the charges that came out stable, except those whose energy is only an estimate. Each functional relaxes from the last one's structure, and stops once it's predicted to gain under 8 meV more (16 in r²SCAN, after its first step), so distances may be a few hundredths of an Å off its own minimum, or still the last one's. One k-point can split bonds that should be equal, by as much as 6% for a soft centre in a narrow gap, and so a splitting of that size doesn't show a real distortion. A guest's move off its site may be false too. Orbitals are Kohn–Sham ones at the supercell's one k-point, which misses the band edges, and count from that functional's own valence-band top with no correction for the cell's charge, so they aren't transition levels. The nearest atoms needn't all be bonded.", "host_band_edges_on_r²SCAN+rVV10's_structure_with_the_mean_potentials_aligned": {"r²SCAN+rVV10": {"valence_band_top_eV": 0.0, "conduction_band_bottom_eV": 0.86}, "HSE06": {"valence_band_top_eV": -0.25, "conduction_band_bottom_eV": 0.94}}, "host_static_permittivity_in_r²SCAN_principal_values": [20.4, 20.4], "r²SCAN+rVV10": {"moments_and_shares": "within VASP's atomic spheres", "nearest_atoms_of_the_replaced_atom_Å": {"Te": [2.71, 2.71, 2.72, 2.72, 2.72, 2.72]}, "by_charge": {"+2": {"is_settled": false, "nearest_atoms_Å": {"Te": [2.69, 2.69, 2.69, 2.69], "Mo": [2.77, 2.79]}, "guest_off_its_site_Å": 1.07, "largest_move_of_a_host_atom_Å": 0.36, "the_cell's_moment_μB": 0, "highest_filled_orbital": {"eV": -0.2, "percent_on_the_guest": 0}, "lowest_empty_orbital": {"eV": 0.17, "percent_on_the_guest": 1}}, "+1": {"is_settled": false, "nearest_atoms_Å": {"Te": [2.68, 2.68, 2.68, 2.68], "Mo": [2.76, 2.78]}, "guest_off_its_site_Å": 1.1, "largest_move_of_a_host_atom_Å": 0.37, "the_cell's_moment_μB": 1, "moment_on_the_guest_μB": 0.01, "highest_filled_orbital": {"eV": -0.08, "percent_on_the_guest": 1}, "lowest_empty_orbital": {"eV": 0.38, "percent_on_the_guest": 1}}, "0": {"is_settled": false, "nearest_atoms_Å": {"Te": [2.69, 2.69, 2.69, 2.69, 3.03], "Mo": [2.85, 2.86]}, "guest_off_its_site_Å": 0.95, "largest_move_of_a_host_atom_Å": 0.49, "the_cell's_moment_μB": 2, "moment_on_the_guest_μB": 0.01, "highest_filled_orbital": {"eV": 0.08, "percent_on_the_guest": 1}, "lowest_empty_orbital": {"eV": 0.46, "percent_on_the_guest": 3}}, "-1": {"is_settled": false, "nearest_atoms_Å": {"Te": [2.68, 2.68, 2.7, 2.7, 2.87], "Mo": [2.9, 2.92]}, "guest_off_its_site_Å": 0.88, "the_cell's_moment_μB": 1, "moment_on_the_guest_μB": 0.01, "highest_filled_orbital": {"eV": 0.35, "percent_on_the_guest": 2}, "lowest_empty_orbital": {"eV": 0.73, "percent_on_the_guest": 2}}, "-2": {"is_settled": false, "nearest_atoms_Å": {"Te": [2.69, 2.69, 2.69, 2.69, 2.85], "Mo": [2.91, 2.93]}, "guest_off_its_site_Å": 0.87, "largest_move_of_a_host_atom_Å": 0.56, "the_cell's_moment_μB": 0, "highest_filled_orbital": {"eV": 0.6, "percent_on_the_guest": 1}, "lowest_empty_orbital": {"eV": 1.11, "percent_on_the_guest": 0}}}}, "HSE06": {"moments_and_shares": "Hirshfeld's and Voronoi's, in our DFT code", "nearest_atoms_of_the_replaced_atom_Å": {"Te": [2.7, 2.7, 2.71, 2.71, 2.71, 2.71]}, "by_charge": {"+2": {"is_settled": false, "nearest_atoms_Å": {"Te": [2.67, 2.67, 2.67, 2.68], "Mo": [2.76, 2.78]}, "guest_off_its_site_Å": 1.08, "largest_move_of_a_host_atom_Å": 0.38, "the_cell's_moment_μB": 0, "highest_filled_orbital": {"eV": -0.22, "percent_on_the_guest": 1}, "lowest_empty_orbital": {"eV": 0.42, "percent_on_the_guest": 1}}, "+1": {"is_settled": false, "nearest_atoms_Å": {"Te": [2.66, 2.66, 2.66, 2.67], "Mo": [2.75, 2.77]}, "guest_off_its_site_Å": 1.11, "largest_move_of_a_host_atom_Å": 0.39, "the_cell's_moment_μB": 1, "moment_on_the_guest_μB": 0.02, "highest_filled_orbital": {"eV": -0.24, "percent_on_the_guest": 2}, "lowest_empty_orbital": {"eV": 0.76, "percent_on_the_guest": 2}}, "0": {"is_settled": false, "nearest_atoms_Å": {"Te": [2.67, 2.67, 2.67, 2.67, 3.03], "Mo": [2.85, 2.87]}, "guest_off_its_site_Å": 0.96, "largest_move_of_a_host_atom_Å": 0.49, "the_cell's_moment_μB": 2, "moment_on_the_guest_μB": 0.04, "highest_filled_orbital": {"eV": 0.03, "percent_on_the_guest": 3}, "lowest_empty_orbital": {"eV": 0.8, "percent_on_the_guest": 4}}, "-1": {"is_settled": false, "nearest_atoms_Å": {"Te": [2.66, 2.67, 2.68, 2.68, 2.87], "Mo": [2.91, 2.92]}, "guest_off_its_site_Å": 0.89, "the_cell's_moment_μB": 1, "moment_on_the_guest_μB": 0.02, "highest_filled_orbital": {"eV": 0.39, "percent_on_the_guest": 2}, "lowest_empty_orbital": {"eV": 1.08, "percent_on_the_guest": 3}}, "-2": {"is_settled": false, "nearest_atoms_Å": {"Te": [2.67, 2.67, 2.67, 2.67, 2.83], "Mo": [2.91, 2.93]}, "guest_off_its_site_Å": 0.87, "largest_move_of_a_host_atom_Å": 0.57, "the_cell's_moment_μB": 0, "highest_filled_orbital": {"eV": 0.62, "percent_on_the_guest": 2}, "lowest_empty_orbital": {"eV": 1.45, "percent_on_the_guest": 0}}}}, "DD-RSH-CAM": {"moments_and_shares": "Hirshfeld's and Voronoi's, in our DFT code", "nearest_atoms_of_the_replaced_atom_Å": {"Te": [2.7, 2.7, 2.71, 2.71, 2.71, 2.71]}, "by_charge": {"+2": {"is_settled": false, "nearest_atoms_Å": {"Te": [2.68, 2.68, 2.68, 2.69], "Mo": [2.77, 2.78]}, "guest_off_its_site_Å": 1.08, "largest_move_of_a_host_atom_Å": 0.37, "the_cell's_moment_μB": 0, "highest_filled_orbital": {"eV": -0.21, "percent_on_the_guest": 1}, "lowest_empty_orbital": {"eV": 0.44, "percent_on_the_guest": 1}}, "+1": {"is_settled": false, "nearest_atoms_Å": {"Te": [2.67, 2.67, 2.68, 2.68], "Mo": [2.76, 2.77]}, "guest_off_its_site_Å": 1.11, "largest_move_of_a_host_atom_Å": 0.38, "the_cell's_moment_μB": 1, "moment_on_the_guest_μB": 0.02, "highest_filled_orbital": {"eV": -0.21, "percent_on_the_guest": 3}, "lowest_empty_orbital": {"eV": 0.74, "percent_on_the_guest": 2}}, "0": {"is_settled": false, "nearest_atoms_Å": {"Te": [2.68, 2.68, 2.68, 2.68, 3.03], "Mo": [2.85, 2.87]}, "guest_off_its_site_Å": 0.96, "largest_move_of_a_host_atom_Å": 0.49, "the_cell's_moment_μB": 2, "moment_on_the_guest_μB": 0.04, "highest_filled_orbital": {"eV": 0.05, "percent_on_the_guest": 3}, "lowest_empty_orbital": {"eV": 0.75, "percent_on_the_guest": 4}}, "-1": {"is_settled": false, "nearest_atoms_Å": {"Te": [2.67, 2.68, 2.69, 2.69, 2.87], "Mo": [2.91, 2.92]}, "guest_off_its_site_Å": 0.89, "the_cell's_moment_μB": 1, "moment_on_the_guest_μB": 0.02, "highest_filled_orbital": {"eV": 0.38, "percent_on_the_guest": 2}, "lowest_empty_orbital": {"eV": 1.06, "percent_on_the_guest": 3}}, "-2": {"is_settled": false, "nearest_atoms_Å": {"Te": [2.68, 2.68, 2.69, 2.68, 2.84], "Mo": [2.91, 2.93]}, "guest_off_its_site_Å": 0.87, "largest_move_of_a_host_atom_Å": 0.57, "the_cell's_moment_μB": 0, "highest_filled_orbital": {"eV": 0.71, "percent_on_the_guest": 3}, "lowest_empty_orbital": {"eV": 1.41, "percent_on_the_guest": 0}}}}}, "structure": {"host": {"relaxed_in": "r²SCAN+rVV10", "relaxed_by": "our DFT code", "cell": {"a": 3.542, "c": 14.181}, "sites": [["Mo", "2c", "1/3", "2/3", 0.25], ["Te", "4f", "1/3", "2/3", 0.6235]], "starting_structure": "a measured one from the Crystallography Open Database"}, "defect_in_r²SCAN+rVV10": {"supercell_vectors_Å": [[10.627, 0.0, 0.0], [5.313, 9.203, 0.0], [0.0, 0.0, 14.181]], "the_16_nearest_atoms_from_the_guest_by_charge_Å": {"+2, not settled": [["Te", -1.02, 1.67, 1.84], ["Te", 0.95, -1.73, -1.82], ["Te", -1.02, 1.69, -1.83], ["Te", 0.94, -1.73, 1.83], ["Mo", 0.86, 2.63, 0.01], ["Mo", 2.73, -0.58, 0.01], ["Te", -2.64, -1.54, -1.43], ["Te", -2.65, -1.55, 1.5], ["Te", 2.65, 1.52, -1.76], ["Te", 2.64, 1.52, 1.78], ["Mo", -2.82, 2.72, 0.02], ["Mo", 0.95, -3.82, 0.01], ["Mo", -4.66, -0.5, 0.02], ["Mo", -2.73, -3.81, 0.02], ["Te", 0.83, 4.58, -1.86], ["Te", 0.82, 4.57, 1.89]], "+1, not settled": [["Te", -1.03, 1.65, 1.85], ["Te", -1.03, 1.66, -1.84], ["Te", 0.92, -1.73, -1.84], ["Te", 0.92, -1.73, 1.84], ["Mo", 0.82, 2.64, 0.0], ["Mo", 2.71, -0.62, 0.0], ["Te", -2.64, -1.54, -1.43], ["Te", -2.66, -1.55, 1.46], ["Te", 2.6, 1.5, -1.76], ["Te", 2.6, 1.5, 1.77], ["Mo", -2.77, 2.65, 0.01], ["Mo", 0.9, -3.74, 0.0], ["Mo", -4.68, -0.51, 0.01], ["Mo", -2.76, -3.82, 0.01], ["Te", 0.81, 4.58, -1.88], ["Te", 0.81, 4.57, 1.89]], "0, not settled": [["Te", -0.91, 1.65, 1.91], ["Te", 1.12, -1.67, -1.78], ["Te", -0.89, 1.8, -1.78], ["Te", 0.98, -1.62, 1.91], ["Mo", 0.95, 2.68, 0.11], ["Mo", 2.81, -0.53, 0.11], ["Te", -2.4, -1.39, -1.22], ["Te", 2.73, 1.57, -1.65], ["Te", 2.71, 1.56, 1.9], ["Te", -2.7, -1.57, 1.98], ["Mo", -2.64, 2.73, 0.12], ["Mo", 1.04, -3.67, 0.12], ["Mo", -2.64, -3.66, 0.21], ["Mo", -4.48, -0.48, 0.21], ["Te", -4.35, 1.54, -1.64], ["Te", -0.83, -4.56, -1.64]], "-1, not settled": [["Te", -0.8, 1.87, -1.75], ["Te", 1.21, -1.63, -1.75], ["Te", -0.84, 1.66, 1.95], ["Te", 1.03, -1.57, 1.94], ["Te", -2.28, -1.32, -1.13], ["Mo", 1.02, 2.71, 0.17], ["Mo", 2.88, -0.47, 0.17], ["Te", 2.8, 1.61, -1.6], ["Te", 2.77, 1.6, 1.96], ["Mo", -2.56, 2.78, 0.18], ["Te", -2.67, -1.55, 2.2], ["Mo", 1.12, -3.63, 0.18], ["Mo", -2.56, -3.58, 0.32], ["Mo", -4.38, -0.45, 0.31], ["Te", -4.28, 1.57, -1.54], ["Te", -0.77, -4.51, -1.55]], "-2, not settled": [["Te", 1.21, -1.62, -1.77], ["Te", -0.79, 1.86, -1.77], ["Te", 1.04, -1.56, 1.93], ["Te", -0.83, 1.67, 1.94], ["Te", -2.27, -1.31, -1.12], ["Mo", 1.01, 2.72, 0.15], ["Mo", 2.89, -0.49, 0.15], ["Te", 2.79, 1.61, -1.61], ["Te", 2.76, 1.6, 1.94], ["Mo", -2.52, 2.75, 0.16], ["Mo", 1.11, -3.57, 0.16], ["Te", -2.68, -1.55, 2.21], ["Mo", -2.55, -3.58, 0.29], ["Mo", -4.38, -0.43, 0.28], ["Te", -4.27, 1.59, -1.56], ["Te", -0.76, -4.51, -1.56]]}}}, "notes": {"on all the methods": ["Charges from +2 to −2 were calculated, in a supercell of 54 atoms whose images lie 10.6 Å apart. There, at one mean-value k-point, away from Γ, VASP relaxed 94 defect structures with PBEsol, and then, with r²SCAN+rVV10, the best at each charge that the defect held. A relaxation stops, often at its first step in the second functional, once it is predicted to gain under 4 meV more in the first or 8 meV in the second (16 after its first step), and that gain is counted. One that runs out of steps may have up to 50 meV left. The size correction (after Kumagai and Oba) uses a static permittivity of 9 to 20 by axis. That correction takes the crystal as uniform, and served for the search's comparisons of sites, structures and spins in PBEsol and r²SCAN+rVV10, and for relaxation energies. For the formation energies and levels it was then replaced, in each functional and supercell, by a like correction for a Gaussian charge in a stack of dielectric slabs, one for each layer, with 0.5 Å of vacuum between them and the same overall permittivities. That includes a dipole across the nearest gap between layers, whose size was matched to the far atoms' potentials. None of the tests against measurements used the slabs. Of the structures in PBEsol, 60 began from random distortions, at charges of +2, +1, 0, −1 and −2. Where PBEsol left other forms near the best there, the lowest few were relaxed in r²SCAN+rVV10 too. Last, five in PBEsol began from the best structure of a nearby charge. That stage found no clearly lower state that is counted. Since the first supercell's size can decide between close structures, one more of them, at a charge of +1, was relaxed in r²SCAN+rVV10 in a larger one too. No clearly lower state came of that.", "An electron that might trap itself beside it wasn't sought.", "This Ge has no valence electron left to give once the defect's charge is 0, so at +2 the further holes are on the host's atoms.", "Only the nearest neighbours are listed, so longer bonds may be left out.", "Every value leaves out spin–orbit coupling, which in r²SCAN+rVV10 hardly changes the host's gap.", "The host was relaxed with its symmetry kept. On a coarser k-mesh that both codes took, VASP's gap with the supercell's PAW files differs from our DFT code's in HSE06 by −0.004 eV (−0.3%), and in DD-RSH-CAM by +0.008 eV (+0.7%).", "DD-RSH-CAM's share of exact exchange comes from the electronic permittivity in r²SCAN, and wasn't made self-consistent. Fitted to the screening in the random-phase approximation on r²SCAN's bands, its inverse range is 1.32 Å⁻¹.", "The search can still miss a lower structure. In 91 settled defects of a random sample, twelve further random starting structures at each charge that they held lowered the least energy at some Fermi level by over 0.1 eV in 11, in r²SCAN's first supercell. The median of those falls was 0.4 eV (17% of the gap), and the largest 1.9 eV. Counting unstable charges too, 27 of 424 states fell by over 0.1 eV. This record's values include no such further random structures.", "To scale any error here, 0.1 eV is 8.4% of this crystal's gap in HSE06. The tests and other runs of ours that the methods' notes cite mostly used earlier builds of the programs."], "on r²SCAN+rVV10": ["Aligned by the mean electrostatic potential, HSE06's valence-band top lies 0.25 eV below r²SCAN+rVV10's, and its conduction-band bottom 0.08 eV above r²SCAN+rVV10's, whose gap is 0.86 eV with the supercell's settings. Unless it is said below, a deep level stays put while those edges move, so its depth changes by that edge's shift.", "With r²SCAN+rVV10, VASP also relaxed the states that are stable or nearly so in a larger supercell, of 114 atoms whose images lie 15.4 Å apart, and corrected them likewise. That changed their energies by +0.17 eV at +1, +0.03 eV at −1 and −0.11 eV at −2. In that cell they and the perfect crystal were last relaxed with four k-points in place of one, which by itself changed their energies by up to 0.02 eV. One more state was run in that cell, but at a charge of 0, a carrier that was held in the first cell didn't stay localised there by our test, which can be too strict, so its energy is less sure. One more state was run in that cell, but at a charge of +2, a carrier that was held in the first cell didn't stay localised there by our test, which can be too strict, so its energy is less sure. The results include those changes, while the structures and the relaxation that follows a capture are the first cell's. Any other charge takes the change of the nearest one that was repeated. Counting from the valence-band top, the first cell alone gave (+2/+1) at 0.23 eV; (+1/0) at 0.30 eV; (0/−1) at 0.66 eV; (−1/−2) at 0.99 eV. Not all of that is settled. A still larger cell might move (−1/−2) by up to as much again, either way.", "At a charge of 0, with two unpaired electrons and 56% of the atoms' spin on two Mo and one Te, it has 5 Te at 2.69 to 3.03 Å and 2 Mo at 2.86 Å, where Mo had 6 Te at 2.72 Å (of which 1 Te is now 3.70 Å away), and lies 1.0 Å off the site. At a charge of −1, with one unpaired electron and 62% of the atoms' spin on two Mo, it has 5 Te at 2.68 to 2.87 Å and 2 Mo at 2.91 Å, where Mo had 6 Te at 2.72 Å (of which 1 Te is now 3.79 Å away), and lies 0.9 Å off the site. At a charge of +1, with one unpaired electron and 60% of the atoms' spin on two Mo, it has 4 Te at 2.68 Å and 2 Mo at 2.77 Å, where Mo had 6 Te at 2.72 Å (of which 2 Te are now 3.39 Å away), and lies 1.1 Å off the site. At a charge of +2, it has 4 Te at 2.69 Å and 2 Mo at 2.78 Å, where Mo had 6 Te at 2.72 Å (of which 2 Te are now 3.37 to 3.42 Å away), and lies 1.1 Å off the site. At a charge of −2, it has 5 Te at 2.69 to 2.85 Å and 2 Mo at 2.92 Å, where Mo had 6 Te at 2.72 Å (of which 1 Te is now 3.80 Å away), and lies 0.9 Å off the site.", "The following capture's numbers are only for information, and aren't settled, since the energy of one of its two charges isn't. At a charge of 0 the defect can capture an electron from the conduction-band bottom, which frees 0.60 eV. The atoms then move, by 2.6 amu^½ Å in mass-weighted distance, and give 0.10 eV to phonons, so the emission peaks at 0.49 eV. By the forces that set off that motion, the phonons' mean energy is 13 meV, and so the Huang–Rhys factor is 7.9. That makes the band 0.09 eV wide at half its height in the cold, and 0.17 eV at 300 K. The two states' parabolas cross 0.58 eV up, which is the classical barrier to capture without light. Any error in HSE06's gap passes into these energies.", "Each layer's mean position in its plane was held, since in a supercell one defect can make whole layers slide, as it couldn't in a large crystal. The spin isn't settled, since in the first supercell, with three unpaired electrons the charge of +1 lies only about 0.06 eV higher than with one.", "At a charge of +2 the larger supercell gave no usable energy for its lowest state, so that charge's energy and levels aren't settled. At a charge of 0 the larger supercell gave no usable energy for its lowest state, so that charge's energy and levels aren't settled. That charge may be the lowest in mid-gap, so the energy there isn't settled. Whether a charge more positive than +1 is stable isn't known, since that turns on an energy that this method can't give.", "These numbers aren't settled, and are only for information. The charges that came out stable are +2, +1, 0, −1 and −2. With the Fermi level at the valence-band top, the formation energy came out at 1.94 eV at a charge of +2 and 2.40 eV at 0. Counted from the valence-band top, the runs put the level (+2/+1) at 0.23 eV, the level (+1/0) at 0.23 eV and the level (0/−1) at 0.59 eV. In mid-gap the formation energy came out at 2.39 eV.", "The chemical potentials rest on energies at 0 K in r²SCAN+rVV10, by our DFT code, of the elements, the host and any competing phases, each relaxed within its symmetry and searched for lower magnetic states in small cells. Those phases were picked from lists of known and predicted crystals by earlier calculations and learned potentials' estimates, so one may have been missed. Unmeasured cells that seem to be only the host with a little of the guest weren't counted."], "on HSE06": ["Our DFT code then relaxed the perfect cell and eight of the defect's structures in HSE06, on the same lattice but without dispersion forces. The perfect cell's atoms moved by up to 0.02 Å, which gained 0.13 eV, and the defect's structures were given the same moves beforehand. The valence-band top and the gap of 1.21 eV are HSE06's by our DFT code for the crystal's own cell, whose atoms were relaxed likewise, but on a k-mesh and with its symmetry kept. That widened the gap by 0.02 eV.", "The study in r²SCAN has these doubts. At a charge of +2 the larger supercell gave no usable energy for its lowest state, so that charge's energy and levels aren't settled. At a charge of 0 the larger supercell gave no usable energy for its lowest state, so that charge's energy and levels aren't settled. That charge may be the lowest in mid-gap, so the energy there isn't settled. Whether a charge more positive than +1 is stable isn't known, since that turns on an energy that this method can't give. The hybrid started only from its structures and what those became in the other hybrid, so a level beside a charge of +2 and 0 isn't settled here either.", "At each structure's end our DFT code searched for a lower electronic state, with the net spin free. The atoms were held in that search, so it can miss a state that is lower only once they have moved. For the states that count it found none more than 0.03 eV lower.", "At a charge of −2 the defect was also relaxed from the structure and spin that it has in DD-RSH-CAM, which gave no clearly lower state that it holds tightly.", "With r²SCAN+rVV10, VASP also relaxed the states that are stable or nearly so in a larger supercell, of 114 atoms whose images lie 15.4 Å apart, and corrected them likewise. That changed their energies by +0.17 eV at +1, +0.03 eV at −1 and −0.11 eV at −2. In that cell they and the perfect crystal were last relaxed with four k-points in place of one, which by itself changed their energies by up to 0.02 eV. One more state was run in that cell, but at a charge of 0, a carrier that was held in the first cell didn't stay localised there by our test, which can be too strict, so its energy is less sure. One more state was run in that cell, but at a charge of +2, a carrier that was held in the first cell didn't stay localised there by our test, which can be too strict, so its energy is less sure. HSE06 wasn't run in that cell, and its energies at those charges are given the same changes. A still larger cell might move a level by up to as much again, either way. Any other charge takes the change of the nearest one that was repeated.", "As the Fermi level rises through the gap, the defect's charge seems to go from +2 to +1, then 0, then −1, then −2. (+2/+1) isn't settled, and came out 0.04 eV above the valence-band top and 1.17 eV below the conduction-band bottom. (+1/0) isn't settled, and came out 0.20 eV above the valence-band top and 1.01 eV below the conduction-band bottom. (0/−1) isn't settled, and came out 0.52 eV above the valence-band top and 0.69 eV below the conduction-band bottom. (−1/−2) lies 0.82 eV above the valence-band top and 0.39 eV below the conduction-band bottom.", "Counting from the valence-band top, the study from r²SCAN+rVV10's energies, in HSE06's gap of 1.19 eV on r²SCAN's structure, has (+2/+1) at 0.23 eV; (+1/0) at 0.23 eV; (0/−1) at 0.59 eV; (−1/−2) at 0.86 eV. Not all of that study's levels are settled.", "At a charge of 0, with two unpaired electrons and 66% of the atoms' spin on four Mo and one Te, it has 5 Te at 2.67 to 3.03 Å and 2 Mo at 2.86 Å, where Mo had 6 Te at 2.71 Å (of which 1 Te is now 3.69 Å away), and lies 1.0 Å off the site. At a charge of +1, with one unpaired electron and 82% of the atoms' spin on five Mo, it has 4 Te at 2.66 Å and 2 Mo at 2.76 Å, where Mo had 6 Te at 2.71 Å (of which 2 Te are now 3.38 Å away), and lies 1.1 Å off the site. At a charge of −1, with one unpaired electron and 78% of the atoms' spin on four Mo, it has 5 Te at 2.66 to 2.87 Å and 2 Mo at 2.92 Å, where Mo had 6 Te at 2.71 Å (of which 1 Te is now 3.81 Å away), and lies 0.9 Å off the site. At a charge of +2, it has 4 Te at 2.67 Å and 2 Mo at 2.77 Å, where Mo had 6 Te at 2.71 Å (of which 2 Te are now 3.36 to 3.39 Å away), and lies 1.1 Å off the site. At a charge of −2, it has 5 Te at 2.67 to 2.83 Å and 2 Mo at 2.92 Å, where Mo had 6 Te at 2.71 Å (of which 1 Te is now 3.81 Å away), and lies 0.9 Å off the site.", "The defect's own relaxation in HSE06 gained 0.02 eV at +2, 0.01 eV at +1, 0.01 eV at 0, 0.01 eV at −1 and 0.01 eV at −2.", "The following capture's numbers are only for information, and aren't settled, since its level isn't. At a charge of 0 the defect can capture an electron from the conduction-band bottom, which frees 0.69 eV. The atoms then move, by 2.9 amu^½ Å in mass-weighted distance, and give 0.14 eV to phonons, so the emission peaks at 0.54 eV. By the forces that set off that motion, the phonons' mean energy is 14 meV, and so the Huang–Rhys factor is 10. That makes the band 0.11 eV wide at half its height in the cold, and 0.20 eV at 300 K. The two states' parabolas cross 0.52 eV up, which is the classical barrier to capture without light. Any error in HSE06's gap passes into these energies.", "Each layer's mean position in its plane was held, since in a supercell one defect can make whole layers slide, as it couldn't in a large crystal. That near the valence-band top, and at so high a charge, (+2/+1) may not lie in the gap at all, given the error of the correction for the cell's size.", "The search can miss holes that are trapped on separate anions, and the hybrid was given a further start for them only where its notes say so, on one choice of atoms. So a state with several holes may lie lower than any here, by some tenths of an eV or more, which would move or add levels on the valence band's side."], "on DD-RSH-CAM": ["Our DFT code then relaxed the perfect cell and eight of the defect's structures in DD-RSH-CAM, on the same lattice but without dispersion forces. The perfect cell's atoms moved by up to 0.02 Å, which gained 0.09 eV, and the defect's structures were given the same moves beforehand. The valence-band top and the gap of 1.14 eV are DD-RSH-CAM's by our DFT code for the crystal's own cell, whose atoms were relaxed likewise, but on a k-mesh and with its symmetry kept. That widened the gap by 0.01 eV. DD-RSH-CAM's share of exact exchange falls from 100% at short range to 6% at long range, which is the inverse of the crystal's electronic permittivity, and is half way between at 0.4 Å. Where a band edge is made of d levels whose shell isn't full, DD-RSH-CAM's gap can be far too wide: by 1 to 3 eV in the monoxides from MnO to NiO (Liu et al., 2020, J. Phys.: Condens. Matter 32, 015502). In our tests it is 0.7 eV too wide in TiO₂, whose shell is empty, and in LiCoO₂, whose cobalt has no moment, it is 6.5 eV where HSE06 gives 4.2.", "The study in r²SCAN has these doubts. At a charge of +2 the larger supercell gave no usable energy for its lowest state, so that charge's energy and levels aren't settled. At a charge of 0 the larger supercell gave no usable energy for its lowest state, so that charge's energy and levels aren't settled. That charge may be the lowest in mid-gap, so the energy there isn't settled. Whether a charge more positive than +1 is stable isn't known, since that turns on an energy that this method can't give. The hybrid started only from its structures and what those became in the other hybrid, so a level beside a charge of +2 and 0 isn't settled here either.", "At each structure's end our DFT code searched for a lower electronic state, with the net spin free. The atoms were held in that search, so it can miss a state that is lower only once they have moved. At a charge of −2 the state that counts is that search's, with opposed moments and no net spin, and lies 0.04 eV below the state with no net spin from which the search began, which is part of its gain on relaxing.", "At a charge of −2 the defect was also relaxed from the structure and spin that it has in HSE06, which gave no clearly lower state that it holds tightly.", "With r²SCAN+rVV10, VASP also relaxed the states that are stable or nearly so in a larger supercell, of 114 atoms whose images lie 15.4 Å apart, and corrected them likewise. That changed their energies by +0.17 eV at +1, +0.03 eV at −1 and −0.11 eV at −2. In that cell they and the perfect crystal were last relaxed with four k-points in place of one, which by itself changed their energies by up to 0.02 eV. One more state was run in that cell, but at a charge of 0, a carrier that was held in the first cell didn't stay localised there by our test, which can be too strict, so its energy is less sure. One more state was run in that cell, but at a charge of +2, a carrier that was held in the first cell didn't stay localised there by our test, which can be too strict, so its energy is less sure. DD-RSH-CAM wasn't run in that cell, and its energies at those charges are given the same changes. A still larger cell might move a level by up to as much again, either way. Any other charge takes the change of the nearest one that was repeated.", "As the Fermi level rises through the gap, the defect's charge seems to go from +2 to +1, then 0, then −1, then −2. (+2/+1) isn't settled, and came out 0.02 eV above the valence-band top and 1.12 eV below the conduction-band bottom. (+1/0) isn't settled, and came out 0.20 eV above the valence-band top and 0.94 eV below the conduction-band bottom. (0/−1) isn't settled, and came out 0.50 eV above the valence-band top and 0.64 eV below the conduction-band bottom. (−1/−2) lies 0.81 eV above the valence-band top and 0.33 eV below the conduction-band bottom.", "Counting from the valence-band top, the study from r²SCAN+rVV10's energies, in HSE06's gap of 1.2 eV, has (+2/+1) at 0.23 eV; (+1/0) at 0.23 eV; (0/−1) at 0.59 eV; (−1/−2) at 0.86 eV. That puts (+2/+1) 0.96 eV, (+1/0) 0.96 eV, (0/−1) 0.60 eV and (−1/−2) 0.33 eV below HSE06's conduction-band bottom. Not all of that study's levels are settled.", "At a charge of 0, with two unpaired electrons and 65% of the atoms' spin on four Mo and one Te, it has 5 Te at 2.68 to 3.03 Å and 2 Mo at 2.86 Å, where Mo had 6 Te at 2.71 Å (of which 1 Te is now 3.70 Å away), and lies 1.0 Å off the site. At a charge of +1, with one unpaired electron and 82% of the atoms' spin on five Mo, it has 4 Te at 2.68 Å and 2 Mo at 2.77 Å, where Mo had 6 Te at 2.71 Å (of which 2 Te are now 3.38 Å away), and lies 1.1 Å off the site. At a charge of −1, with one unpaired electron and 76% of the atoms' spin on four Mo, it has 5 Te at 2.67 to 2.87 Å and 2 Mo at 2.92 Å, where Mo had 6 Te at 2.71 Å (of which 1 Te is now 3.80 Å away), and lies 0.9 Å off the site. At a charge of +2, it has 4 Te at 2.69 Å and 2 Mo at 2.78 Å, where Mo had 6 Te at 2.71 Å (of which 2 Te are now 3.37 to 3.40 Å away), and lies 1.1 Å off the site. At a charge of −2, it has 5 Te at 2.68 to 2.84 Å and 2 Mo at 2.92 Å, where Mo had 6 Te at 2.71 Å (of which 1 Te is now 3.81 Å away), and lies 0.9 Å off the site.", "The defect's own relaxation in DD-RSH-CAM gained 0.01 eV at +2, 0.01 eV at +1, 0.01 eV at 0, 0.02 eV at −1 and 0.04 eV at −2.", "The following capture's numbers are only for information, and aren't settled, since its level isn't. At a charge of 0 the defect can capture an electron from the conduction-band bottom, which frees 0.64 eV. The atoms then move, by 2.8 amu^½ Å in mass-weighted distance, and give 0.13 eV to phonons, so the emission peaks at 0.52 eV. By the forces that set off that motion, the phonons' mean energy is 14 meV, and so the Huang–Rhys factor is 8.9. That makes the band 0.10 eV wide at half its height in the cold, and 0.19 eV at 300 K. The two states' parabolas cross 0.53 eV up, which is the classical barrier to capture without light. Any error in DD-RSH-CAM's gap passes into these energies.", "Each layer's mean position in its plane was held, since in a supercell one defect can make whole layers slide, as it couldn't in a large crystal. That near the valence-band top, and at so high a charge, (+2/+1) may not lie in the gap at all, given the error of the correction for the cell's size.", "The search can miss holes that are trapped on separate anions, and the hybrid was given a further start for them only where its notes say so, on one choice of atoms. So a state with several holes may lie lower than any here, by some tenths of an eV or more, which would move or add levels on the valence band's side."]}, "run_times": ["HSE06 single point, with a search for lower states, in our DFT code, 2 runs (54 atoms): 388 to 474 s each on 8 vCPUs (AMD EPYC).", "HSE06 relaxation, with a search for lower states, in our DFT code, 9 runs (54 atoms): 198 to 15,950 s each on 8 vCPUs (AMD EPYC, Intel Xeon).", "HSE06 band edges of the host in our DFT code (6 atoms): 5 s on 16 vCPUs (AMD EPYC).", "HSE06 relaxation of the host's own cell in our DFT code (6 atoms): 12 s on 8 vCPUs (AMD EPYC).", "HSE06 band edges of the host in our DFT code (6 atoms): 23 s on 8 vCPUs (Intel Xeon).", "DD-RSH-CAM single point, with a search for lower states, in our DFT code, 2 runs (54 atoms): 519 to 627 s each on 8 vCPUs (AMD EPYC).", "DD-RSH-CAM relaxation, with a search for lower states, in our DFT code, 9 runs (54 atoms): 305 to 5,298 s each on 8 vCPUs (AMD EPYC, Intel Xeon).", "DD-RSH-CAM band edges of the host in our DFT code (6 atoms): 8 s on 16 vCPUs (AMD EPYC).", "DD-RSH-CAM relaxation of the host's own cell in our DFT code (6 atoms): 12 s on 8 vCPUs (AMD EPYC).", "DD-RSH-CAM band edges of the host in our DFT code (6 atoms): 22 s on 8 vCPUs (Intel Xeon).", "HSE06 single point of a reference in our DFT code, 2 runs (1 to 2 atoms): 11 to 16 s each on 8 vCPUs (AMD EPYC).", "r²SCAN+rVV10 single point, with a search for lower states, in our DFT code, 6 runs (54 atoms): 190 to 801 s each on 8 vCPUs (AMD EPYC, Intel Xeon).", "r²SCAN+rVV10 single point of a reference in our DFT code, 2 runs (1 to 2 atoms): 3 to 4 s each on 8 vCPUs (AMD EPYC).", "G₀W₀ of the host in our DFT code (6 atoms): 19 s on 16 vCPUs (AMD EPYC).", "G₀W₀ of a doped supercell in our DFT code, 2 runs (54 atoms): 183 to 376 s each on 16 vCPUs (Intel Xeon)."]}